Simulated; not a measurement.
{"film": "amorphous Ga–Zn oxide (Ga:Zn = 5:1)", "defect": "an added O₂ molecule", "series": "O₂ molecules in amorphous Ga–Zn oxide (Ga:Zn = 5:1), from site to site", "method": "Plane-wave PAW DFT in our DFT code, at the one k-point (¼, ¼, ¼) and at the film's own fixed lattice. r²SCAN found the structures, with the middle of a smooth cutoff at 330 eV in the searches and then at 540 eV. HSE06, DD-PBE0 and HISS are single points at those structures, at 510 eV. DD-PBE0 has 1/ε∞ = 0.309 of exact exchange, by the film's calculated ε∞, and HISS is a double range-separated hybrid. An even number of electrons was relaxed without spin, and then tested for a lower magnetic state in r²SCAN, but not in the hybrids. \"HSE06, relaxed\" is no single point, but has each structure converged again in HSE06. At each charge DFT relaxed starting structures about the site. Where a first round of those gave a form of the wanted sort, with an even number of electrons, a learned potential proposed more. The lowest form of that sort was taken, which needn't be the lowest in the cell. Where hops were searched, it then settled, step by step, into any lower minimum that it reaches with its charge kept, either over less than 0.2 eV or, if that minimum is no hop away, by a way no higher than its lowest hop. The film wasn't annealed about it. The two added O stay bonded: as a molecule at 0, a superoxide at −1 and a peroxide at −2. Unlike other even forms, the molecule was relaxed with spin, as a triplet, and has to keep at least 1.4 of its spin of 2 on its own atoms. Two separate added O may lie lower, and so may the charge −4, as two oxide ions. The first starts lay within about 3.5 Å of the chosen O, and were followed wherever they relaxed to. No dispersion correction was added, which would lower a molecule's energy in the film. Its turning and rattling are treated as harmonic vibrations, which is crude in a wide void. A formation energy has the Fermi level at the same method's conduction edge, counts O from ½O₂ at rest, and has Kumagai and Oba's correction for a charge's images. A level (q/q′) is the Fermi level at which those charges' lowest forms tie. Unless they say otherwise, levels are counted from the same method's conduction edge in the perfect cell, with its atoms at rest, so a positive one is in the band. The valence edge is that cell's highest filled level, and a level under it means that the holes would rather be in the band. Two charges' forms may lie at different places, and what is calculated from both then includes the energy of that move. The edges are from a 2×2×2 mesh through Γ. Electrons that spread over more than a quarter of the atoms are the band's, and give no value. Atoms' charges and spins, lengths and harmonic wavenumbers are r²SCAN's, the last with all but the defect's own atoms held. A free energy adds the ideal gases, those atoms' modes and an O₂'s spin states, less the chosen O's three modes for each O of the film that those atoms include or replace, and no other change in the film's vibrations or edges. To see whether the glass itself had relaxed, each of r²SCAN's forms was undone and relaxed, which can miss a gain. A form one hop away wasn't, and may include one. It's the end of a hop that was recorded, and others may end lower. In, Ga and Zn count as bonded to O, F or N within 2.65, 2.35 and 2.5 Å, and to Cl within 0.35 more. Two anions are bonded within 2.1 Å, or 2.3 with Cl. A metal's count of O leaves out an added O₂. Its bond to O is broken or made if it passes that length by 0.15 Å on both sides. Coordinates are in Å from the middle of the defect's anions, or from the O that has most of a lone hole, as are a form's distances to the chosen site and to other forms. The film's change leaves out any atom that is added or taken out, with its bonds.", "film's_making": "The film is modelled by 8 cubic, periodic and stoichiometric cells of 174 atoms, with no surface and no hydrogen of their own. A learned potential cooled each from a melt, at 10 K/ps from 1,900 to 700 K, at no pressure. r²SCAN relaxed the cells to zero pressure, though a cube keeps a shear stress of about 1 GPa, and aged them: it put a vacancy (neutral, and +2) or a proton at each O, or a hydride beside each metal atom, relaxed, undid that and relaxed again, and kept any form that was over 0.04 eV lower with no O–O or metal–metal bond. A wider search can still find lower ones. A sputtered or ALD film isn't made so, and its structure may differ.", "known_errors": "At 30 sites of ten such defects in three compositions, r²SCAN's search was repeated with up to twice the starts and other random shakes. Of their 55 forms, 51 kept their energy within 0.05 eV. The other four differed by 0.3 to 0.5 eV (20 to 35% of r²SCAN's mean gap), two each way, so a search can miss a lower form. In cells four times as large, relaxed again in r²SCAN at the lower cutoff and with no new search, 55 formation energies moved by 0.13 eV, and 39 levels by 0.12 (root mean squares; both about 9% of that gap). Those of charged added O, of two holes and of two trapped electrons moved by up to 0.5. At the same structures, 16 r²SCAN levels differed in VASP by 0.04 eV, and 47 formation energies by 0.08 (root mean squares; 3 and 6% of that gap). From each method's conduction edge, 27 two-electron levels of added O, and of N, F or Cl in an O's place, lay on average 0.60 eV higher in r²SCAN than in the RPA with G₀W₀'s edge, and 0.42 higher in HSE06 (20 and 14% of G₀W₀'s gap). DD-PBE0's and HISS's differed from the RPA's by 2 and 4% of it (root mean squares).", "lab_check": "No energy or level of this defect in an amorphous film was compared with a measurement, so those and their trends with composition are unchecked. We found no sound measured energy of a peroxide of In, Ga or Zn. In crystals, the enthalpies of making Li₂O₂, SrO₂ and BaO₂ from their metals' oxides and O₂ were compared with measured ones, at 298 K and with r²SCAN's harmonic modes. HSE06's were too high by 0.29 eV for each added O (a root mean square; 49% of their size), which misses our bar of 0.2 eV, DD-PBE0's by 49%, HISS's by 41% and r²SCAN's by 27%. HSE06's changes between metals were off by 17% of the measured changes, within our bar of 50%. HSE06's gap of amorphous InGaZnO₄ is 21% under measured ones, and DD-PBE0's and HISS's are 8 to 9% over.", "cell": {"atoms": "Ga60 Zn12 O102", "side_Å": 12.77, "film's_density_g/cm³": 5.2}, "site": "cell 1, site 98, an O that was chosen beside its cell's widest void", "cell's_gap_eV": {"r²SCAN": 2.16, "HSE06": 3.38, "DD-PBE0": 4.69, "HISS": 4.34, "HSE06, relaxed": 3.43}, "calculated_static_permittivity_in_the_correction": 11.0, "charges": [{"charge": "0", "starting_structures": "28", "it_is": "a triplet O₂ molecule", "bonds": ["O–O at 1.203 Å"], "its_anions": [{"atom": "O", "its_metals_(and_how_many_O_each_has)": "none", "Bader_charge_e": -0.09, "spin": 0.9}, {"atom": "O", "its_metals_(and_how_many_O_each_has)": "none", "Bader_charge_e": -0.01, "spin": 0.95}], "from_the_chosen_site_Å": 2.59, "film's_change": {"furthest_move": "O by 0.15 Å"}, "atoms_within_3.5_Å_xyz": "O 0.27 -0.39 0.37; O -0.27 0.39 -0.37; O -2.09 -1.71 -0.02; O 0.47 -2.07 -1.70; O 0.28 2.11 1.70; O 2.40 1.29 0.37; Ga 1.69 1.00 2.16; O 1.36 0.89 -2.44; O -2.45 1.57 -0.97; Ga -3.03 -0.21 -0.62; Ga 2.84 0.59 -1.29; O 1.21 -0.60 2.93; Ga 2.08 -2.39 -0.84; Ga -1.75 -2.16 1.79; Ga -1.16 -2.86 -1.29; O -0.14 -2.98 1.53; Zn 0.53 -0.73 -3.26", "its_own_atoms'_wavenumbers_cm⁻¹": [1589, 230, 200, 153, 144, 99], "formation_energy_eV": {"r²SCAN": 0.64, "HSE06": 1.06, "DD-PBE0": 1.04, "HISS": 1.0, "HSE06, relaxed": 1.06}, "to_add_for_a_free_energy_eV": {"against": "0.2 bar of O₂", "100 °C": 0.64, "250 °C": 0.88}}, {"charge": "−1", "starting_structures": "14, of which 1 shared their charge with a band, or had another spin on the molecule", "it_is": "a superoxide ion", "bonds": ["O–O at 1.324 Å"], "its_anions": [{"atom": "O", "its_metals_(and_how_many_O_each_has)": "none", "Bader_charge_e": -0.27, "spin": 0.6}, {"atom": "O", "its_metals_(and_how_many_O_each_has)": "Ga at 2.14 Å (4 O), Ga at 2.33 Å (4 O)", "Bader_charge_e": -0.54, "spin": 0.33}], "from_the_chosen_site_Å": 2.73, "film's_change": {"furthest_move": "O by 0.39 Å", "bonds_broken": "1 Ga–O"}, "atoms_within_3.5_Å_xyz": "O -0.51 0.30 -0.30; O 0.51 -0.30 0.30; Ga 1.51 -1.92 -0.68; Ga 1.27 1.13 1.98; O 0.03 -1.95 -1.84; O 2.17 1.69 0.34; O -2.47 -1.46 0.04; O -0.06 2.37 1.66; Ga 2.45 0.89 -1.29; O 1.01 1.19 -2.47; O -0.47 -2.71 1.58; O 0.88 -0.36 3.03; O 2.34 -1.99 1.03; Zn 0.14 -0.47 -3.20; Ga 1.06 -2.05 2.32; O 2.80 -0.88 -1.50; Ga -1.61 -2.59 -1.27; Ga -3.30 0.11 -0.54; Ga -2.07 -1.88 1.83; O -2.73 1.88 -0.92", "its_own_atoms'_wavenumbers_cm⁻¹": [1162, 403, 277, 220, 216, 161], "highest_filled_Kohn–Sham_level,_where_it's_over_the_valence_edge_and_lies_at_the_defect,_from_the_conduction_edge_eV": {"r²SCAN": -1.0, "HSE06": -2.3, "DD-PBE0": -3.67, "HISS": -3.48, "HSE06, relaxed": -2.19}, "formation_energy_eV": {"r²SCAN": -0.04, "HSE06": 0.1, "DD-PBE0": -0.48, "HISS": -0.45, "HSE06, relaxed": 0.07}, "of_which_the_images'_correction_in_r²SCAN_eV": 0.13, "to_add_for_a_free_energy_eV": {"against": "0.2 bar of O₂", "100 °C": 0.7}}, {"charge": "−2", "starting_structures": "40", "it_is": "a peroxide ion", "bonds": ["O–O at 1.437 Å"], "its_anions": [{"atom": "O", "its_metals_(and_how_many_O_each_has)": "Ga at 1.93 Å (4 O), Ga at 2.02 Å (4 O)", "Bader_charge_e": -0.72}, {"atom": "O", "its_metals_(and_how_many_O_each_has)": "Ga at 1.97 Å (4 O), Ga at 2.09 Å (4 O)", "Bader_charge_e": -0.71}], "from_the_chosen_site_Å": 3.15, "film's_change": {"furthest_move": "O by 0.62 Å", "move_over_0.5_Å": "2 O"}, "atoms_within_3.5_Å_xyz": "O -0.12 0.06 0.71; O 0.12 -0.06 -0.71; Ga 1.07 -1.73 -1.14; Ga 0.70 1.49 1.71; Ga 0.46 -1.49 1.86; Ga 1.67 1.05 -1.56; O 1.65 2.05 0.01; O 1.78 -1.86 0.63; O -1.04 -2.45 1.34; O 0.45 0.04 2.98; O -0.45 -1.84 -2.37; O -2.87 -1.10 -0.36; O 2.35 -0.64 -1.93; O -0.63 2.75 1.32; O 0.40 1.47 -2.91; Ga -2.60 -1.55 1.46", "its_own_atoms'_wavenumbers_cm⁻¹": [984, 561, 448, 372, 338, 300], "highest_filled_Kohn–Sham_level,_where_it's_over_the_valence_edge_and_lies_at_the_defect,_from_the_conduction_edge_eV": {"r²SCAN": -1.13, "HSE06": -2.34, "DD-PBE0": -3.67, "HISS": -3.41, "HSE06, relaxed": -2.24}, "formation_energy_eV": {"r²SCAN": -0.75, "HSE06": -0.82, "DD-PBE0": -1.91, "HISS": -1.67, "HSE06, relaxed": -0.88}, "of_which_the_images'_correction_in_r²SCAN_eV": 0.5, "to_add_for_a_free_energy_eV": {"against": "0.2 bar of O₂", "100 °C": 0.8}}], "between_the_charges'_forms_in_r²SCAN_Å": {"0 and −1": 0.5, "0 and −2": 1.1, "−1 and −2": 0.7}, "levels_from_the_conduction_edge_eV": {"(0/−2)": {"r²SCAN": -0.69, "HSE06": -0.94, "DD-PBE0": -1.47, "HISS": -1.33, "HSE06, relaxed": -0.97}, "(0/−1)": {"r²SCAN": -0.68, "HSE06": -0.97, "DD-PBE0": -1.52, "HISS": -1.45, "HSE06, relaxed": -0.99}, "(−1/−2)": {"r²SCAN": -0.71, "HSE06": -0.92, "DD-PBE0": -1.43, "HISS": -1.21, "HSE06, relaxed": -0.95}}, "correlation_energy_U,_the_second_electron's_level_less_the_first's_eV": {"r²SCAN": -0.03, "HSE06": 0.05, "DD-PBE0": 0.09, "HISS": 0.24, "HSE06, relaxed": 0.04}, "stablest_of_these_charges_at_the_conduction_edge,_before_any_hop": {"r²SCAN": "−2", "HSE06": "−2", "DD-PBE0": "−2", "HISS": "−2", "HSE06, relaxed": "−2"}, "those_methods_agree_on_it": true, "note_on_the_runs": "A run of rough relaxations has up to four, with the time of all and the steps of the longest.", "run_times": ["rough r²SCAN relaxations of a search, in our DFT code, 7 runs (176 atoms): 765 to 1,815 s each on 8 vCPUs (AMD EPYC, Intel Xeon).", "rough r²SCAN relaxations of a search, in our DFT code, 28 runs (174 to 176 atoms): 63 to 1,987 s each on 4 vCPUs (AMD EPYC, Intel Xeon).", "relaxations with a learned potential, and not DFT, 2 runs (176 atoms): 5 to 7 s each on one shared H100.", "r²SCAN relaxation and single point, in our DFT code (176 atoms): 520 s on 16 vCPUs (AMD EPYC).", "single points in HSE06, DD-PBE0, HISS, with the search for lower states, in our DFT code, 4 runs (174 to 176 atoms): 40 to 175 s each on one H100.", "HSE06 relaxation and single point, in our DFT code, 4 runs (174 to 176 atoms): 21 to 78 s each on one H100.", "r²SCAN force constants by finite differences, in our DFT code, 4 runs (174 to 176 atoms): 215 to 1,546 s each on 8 vCPUs (AMD EPYC, Intel Xeon).", "r²SCAN relaxation and single point, in our DFT code, 3 runs (174 to 176 atoms): 324 to 554 s each on 8 vCPUs (AMD EPYC, Intel Xeon).", "the molecule O₂ in each method, in our DFT code (2 atoms): 44 s on one H200.", "single points in r²SCAN, HSE06, DD-PBE0, HISS, with the search for lower states, in our DFT code (174 atoms): 123 s on one H100.", "single points in HSE06, with the search for lower states, in our DFT code (174 atoms): 44 s on one H100."]}